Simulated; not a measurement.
{"material": "Nb₃Sn on H-terminated diamond(001)", "family": "contacts to diamond", "design": {"semiconductor": "diamond", "face": "(001)", "contact": "Nb3Sn", "termination": "H"}, "name": "Nb₃Sn on H-terminated diamond(001)", "semiconductor": "diamond", "semiconductor_face": "(001)", "contact": "Nb3Sn", "contact_structure": "relaxed from COD 1523423", "contact_space_group": "Pm-3n", "spin": "none, so any magnetic order is left out", "terminating_element": "H", "segregated_element": null, "method": "Periodic cells of alternating semiconductor and contact, each with two interfaces and its own orientation of the contact, which takes the strain. The learned potential PET-MAD chose each cell's endings and arrangement. Our DFT code then relaxed all but the semiconductor's middle in r²SCAN (PAW, 480 eV). A barrier joins r²SCAN's Fermi level to the bulk's HSE06 band edges through the electrostatic potential in that middle, with spin–orbit coupling in the valence edge. It and the interface energy are means of the cell's two interfaces. The interface energy is against the bulk semiconductor and the strained contact, whose strain energy is the learned potential's, at the chemical potentials given, which are in the middle of any range that is left free, and against the pure element for any added atoms. That with no reservoir has each cell at the potentials that favour it least, of those that the two crystals allow. A relaxation has settled once its forces are under 0.12 eV/Å and the next step promises under 0.03 eV, or once they are under 0.35 eV/Å and two steps have gained under 0.03 eV.", "check_against_measurements": {"summary": "This method failed its comparison with measurements on such contacts. Against published hole barriers of 38 contacts on bare or terminated diamond, it was 0.62 eV off (root mean square), and 0.31 eV too high on average. The difference between two contacts or terminations was 0.66 eV off, which ties with the 0.67 eV of predicting none. Compounds and interface energies are unchecked. That comparison came before terminated faces were made to keep their order, and a rerun of most of those cases was no better. The calculated gap is 5.30 eV, against a measured 5.47 (as quoted by Baumann and Nemanich, Journal of Applied Physics 83, 2072, 1998). So these values are this method's, and aren't known to be a real contact's.", "properties": {}}, "notes": ["with one cell, the barrier is that of the arrangement found, and another search could give a different one", "every interface is clean and at 0 K; the search lets the outer 3 to 4 Å of each crystal mix, which for a reactive metal can take up most or all of the contact, as that may be only 11 Å thick", "the search is short and can miss the lowest arrangement, and the barriers have no image lowering or band bending", "the k-mesh is shifted to leave out the zone's centre, so states at a band's very edge aren't sampled; a negative barrier means that the Fermi level lies in the band, and its size is rough", "VASP supplied the band edges' small steps from the k-mesh to the true extrema, and the spin–orbit shift", "each face has one terminating atom for each of its outer atoms, and the search favoured arrangements that keep that layer on it under the contact"], "caution": "Some of these results are doubtful; see the notes after them.", "electron_barrier_eV": 4.89, "hole_barrier_eV": 0.4, "hse06_band_gap_eV": 5.3, "interface_energy_J_per_m2": 1.37, "interface_energy_with_no_reservoir_J_per_m2": 1.59, "values_are": "means over the cells", "cells_without_a_result": 0, "barrier_standard_error_eV": 0.14, "barrier_standard_error_is": "from the 0.14 eV by which such a contact's cells usually scatter", "chemical_potentials_against_the_elements_eV": {"C": 0.0, "Nb": -0.17, "Sn": -0.51}, "cells": [{"contact_face": "(110)", "contact_strains_percent": [0.7, -5.1], "area_angstrom2": 38.0, "formula": "C132H12Nb18Sn8", "electron_barrier_eV": 4.89, "hole_barrier_eV": 0.4, "interface_energy_J_per_m2": 1.37, "k_mesh": [6, 4, 1], "largest_force_eV_per_angstrom": 0.27, "relaxation_settled": true, "thickest_mixed_layer_angstrom": 0.0, "contact_atoms": 26, "contact_atoms_over_3.6_angstrom_from_the_semiconductors": 26, "structure_from_the_learned_potential": {"lattice_angstrom": [[5.035, 0.0, 0.0], [0.0, 7.553, 0.0], [0.03, -1.31, 38.422]], "species": ["Nb", "Nb", "Nb", "Nb", "Nb", "Nb", "Sn", "Sn", "H", "H", "H", "H", "H", "H", "C", "C", "C", "C", "C", "C", "C", "C", "C", "C", "C", "C", "C", "C", "C", "C", "C", "C", "C", "C", "C", "C", "C", "C", "C", "C", "C", "C", "C", "C", "C", "C", "C", "C", "C", "C", "C", "C", "C", "C", "C", "C", "C", "C", "C", "C", "C", "C", "C", "C", "C", "C", "C", "C", "C", "C", "C", "C", "C", "C", "C", "C", "C", "C", "C", "C", "C", "C", "C", "C", "C", "C", "C", "C", "C", "C", "C", "C", "C", "C", "C", "C", "C", "C", "C", "C", "C", "C", "C", "C", "C", "C", "C", "C", "C", "C", "C", "C", "C", "C", "C", "C", "C", "C", "C", "C", "C", "C", "C", "C", "C", "C", "C", "C", "C", "C", "C", "C", "C", "C", "C", "C", "C", "C", "C", "C", "C", "C", "C", "C", "C", "C", "H", "H", "H", "H", "H", "H", "Sn", "Sn", "Nb", "Nb", "Nb", "Nb", "Nb", "Nb", "Sn", "Sn", "Nb", "Nb", "Nb", "Nb", "Nb", "Nb", "Sn", "Sn"], "cartesian_positions_angstrom": [[-0.012, 5.455, -15.848], [2.504, 7.185, -15.844], [1.251, 2.54, -14.953], [3.767, 2.541, -14.95], [2.518, 5.289, -14.052], [-0.005, -0.194, -14.052], [-0.0, 4.467, -13.029], [2.512, 0.625, -13.022], [1.24, 3.786, -9.831], [1.248, 1.262, -9.827], [3.8, 3.782, -9.836], [3.793, 6.292, -9.818], [3.788, 1.264, -9.823], [1.247, 6.297, -9.828], [0.81, 3.784, -8.828], [0.808, 1.264, -8.827], [4.23, 3.78, -8.833], [4.228, 1.267, -8.824], [4.232, 6.294, -8.821], [0.814, 6.298, -8.828], [3.878, 0.004, -8.021], [3.873, 2.527, -8.02], [1.165, 2.524, -8.02], [1.169, 5.04, -8.015], [1.163, 0.005, -8.02], [3.879, 5.034, -8.018], [2.52, 7.559, -7.211], [2.519, 2.523, -7.213], [2.525, 5.037, -7.206], [0.002, 0.001, -7.025], [0.005, 5.037, -7.024], [0.001, 2.522, -7.03], [2.516, 1.265, -6.282], [2.526, 6.301, -6.281], [2.523, 3.776, -6.276], [0.005, 6.296, -6.172], [0.004, 3.778, -6.176], [0.001, 1.263, -6.177], [3.762, 1.267, -5.34], [1.281, 6.293, -5.341], [1.274, 1.263, -5.337], [3.77, 3.781, -5.337], [1.274, 3.779, -5.337], [3.766, 6.297, -5.336], [3.762, 2.524, -4.448], [1.274, 2.521, -4.448], [3.764, 5.039, -4.448], [3.764, 0.007, -4.452], [1.271, 5.038, -4.449], [1.272, 7.553, -4.453], [2.518, 0.0, -3.561], [2.518, 2.518, -3.561], [2.518, 5.036, -3.561], [0.0, 0.0, -3.561], [0.0, 2.518, -3.561], [0.0, 5.036, -3.561], [2.518, 1.259, -2.67], [2.518, 3.777, -2.67], [2.518, 6.294, -2.67], [0.0, 1.259, -2.67], [0.0, 3.777, -2.67], [5.036, 6.294, -2.67], [3.777, 6.294, -1.78], [3.777, 1.259, -1.78], [3.777, 3.777, -1.78], [1.259, 6.294, -1.78], [1.259, 1.259, -1.78], [1.259, 3.777, -1.78], [3.777, 7.553, -0.89], [3.777, 2.518, -0.89], [3.777, 5.036, -0.89], [1.259, 7.553, -0.89], [1.259, 2.518, -0.89], [1.259, 5.036, -0.89], [0.0, 5.036, 0.0], [0.0, 0.0, 0.0], [0.0, 2.518, 0.0], [2.518, 5.036, 0.0], [2.518, 0.0, 0.0], [2.518, 2.518, 0.0], [0.0, 6.294, 0.89], [0.0, 1.259, 0.89], [0.0, 3.777, 0.89], [2.518, 6.294, 0.89], [2.518, 1.259, 0.89], [2.518, 3.777, 0.89], [1.259, 3.777, 1.78], [1.259, 6.294, 1.78], [1.259, 1.259, 1.78], [3.777, 3.777, 1.78], [3.777, 6.294, 1.78], [3.777, 1.259, 1.78], [1.259, 5.036, 2.67], [1.259, 7.553, 2.67], [1.259, 2.518, 2.67], [3.777, 5.036, 2.67], [3.777, 7.553, 2.67], [3.777, 2.518, 2.67], [2.518, 2.518, 3.561], [2.518, 5.036, 3.561], [2.518, 0.0, 3.561], [5.036, 2.518, 3.561], [5.036, 5.036, 3.561], [5.036, 0.0, 3.561], [2.515, 3.777, 4.445], [2.514, 1.258, 4.443], [2.516, 6.295, 4.44], [5.031, 6.295, 4.452], [5.033, 1.259, 4.453], [-0.0, 3.776, 4.452], [1.271, 1.257, 5.335], [3.758, 6.294, 5.33], [3.759, 1.254, 5.332], [1.271, 6.291, 5.331], [1.269, 3.775, 5.336], [3.763, 3.777, 5.334], [3.76, 5.039, 6.225], [3.762, -0.004, 6.222], [1.27, 5.034, 6.227], [1.269, 2.515, 6.228], [3.762, 2.513, 6.226], [1.266, -0.004, 6.225], [5.03, 0.003, 7.064], [-0.005, 5.034, 7.07], [5.034, 2.517, 7.068], [2.516, 5.036, 7.175], [2.517, 7.559, 7.164], [2.515, 2.513, 7.167], [5.03, 3.774, 7.919], [-0.009, 6.3, 7.915], [5.028, 1.257, 7.917], [2.512, 3.771, 8.1], [2.508, 6.3, 8.099], [2.51, 1.259, 8.102], [3.867, 3.776, 8.908], [3.862, 6.301, 8.906], [3.865, 1.26, 8.908], [1.155, 3.777, 8.905], [1.154, 6.3, 8.904], [1.156, 1.26, 8.905], [4.224, 2.517, 9.721], [4.215, 5.04, 9.719], [0.802, 5.04, 9.714], [0.808, 2.517, 9.72], [4.218, 7.555, 9.724], [0.8, 7.557, 9.72], [3.778, 5.037, 10.72], [3.785, 2.51, 10.72], [1.23, 5.047, 10.719], [1.238, 2.514, 10.724], [3.782, 7.548, 10.725], [1.228, 7.556, 10.725], [0.021, 6.856, 13.914], [2.54, 3.172, 13.916], [0.022, 3.975, 14.935], [2.537, 6.051, 14.935], [1.276, 1.233, 15.828], [3.794, 1.234, 15.83], [0.014, 5.876, 16.732], [2.532, 4.144, 16.734], [0.015, 3.107, 17.77], [2.534, 6.911, 17.77], [2.532, 2.169, 18.702], [0.016, 0.298, 18.7], [1.277, 5.008, 19.653], [3.794, 5.009, 19.652], [2.536, 0.294, 20.604], [0.016, 2.169, 20.605], [0.018, 6.909, 21.534], [2.536, 3.108, 21.536]]}, "structure_relaxed_in_r2scan": {"lattice_angstrom": [[5.035, 0.0, 0.0], [0.0, 7.553, 0.0], [0.033, -1.312, 38.351]], "species": ["Nb", "Nb", "Nb", "Nb", "Nb", "Nb", "Sn", "Sn", "H", "H", "H", "H", "H", "H", "C", "C", "C", "C", "C", "C", "C", "C", "C", "C", "C", "C", "C", "C", "C", "C", "C", "C", "C", "C", "C", "C", "C", "C", "C", "C", "C", "C", "C", "C", "C", "C", "C", "C", "C", "C", "C", "C", "C", "C", "C", "C", "C", "C", "C", "C", "C", "C", "C", "C", "C", "C", "C", "C", "C", "C", "C", "C", "C", "C", "C", "C", "C", "C", "C", "C", "C", "C", "C", "C", "C", "C", "C", "C", "C", "C", "C", "C", "C", "C", "C", "C", "C", "C", "C", "C", "C", "C", "C", "C", "C", "C", "C", "C", "C", "C", "C", "C", "C", "C", "C", "C", "C", "C", "C", "C", "C", "C", "C", "C", "C", "C", "C", "C", "C", "C", "C", "C", "C", "C", "C", "C", "C", "C", "C", "C", "C", "C", "C", "C", "C", "C", "H", "H", "H", "H", "H", "H", "Sn", "Sn", "Nb", "Nb", "Nb", "Nb", "Nb", "Nb", "Sn", "Sn", "Nb", "Nb", "Nb", "Nb", "Nb", "Nb", "Sn", "Sn"], "cartesian_positions_angstrom": [[-0.015, 5.465, -15.859], [2.503, 7.185, -15.857], [1.248, 2.548, -14.892], [3.766, 2.548, -14.89], [2.514, 5.278, -14.026], [-0.007, -0.18, -14.026], [-0.004, 4.512, -13.072], [2.511, 0.586, -13.071], [1.221, 3.778, -9.843], [1.228, 1.258, -9.848], [3.8, 3.781, -9.844], [3.803, 6.295, -9.843], [3.801, 1.258, -9.843], [1.229, 6.292, -9.841], [0.807, 3.776, -8.831], [0.806, 1.258, -8.839], [4.222, 3.778, -8.835], [4.223, 1.259, -8.835], [4.224, 6.295, -8.835], [0.807, 6.294, -8.833], [3.865, 0.0, -8.025], [3.864, 2.517, -8.026], [1.164, 2.513, -8.025], [1.167, 5.036, -8.024], [1.166, 0.002, -8.026], [3.866, 5.037, -8.024], [2.515, 7.553, -7.218], [2.514, 2.516, -7.218], [2.516, 5.035, -7.217], [-0.001, 0.002, -7.031], [-0.001, 5.039, -7.031], [-0.003, 2.52, -7.032], [2.514, 1.258, -6.292], [2.517, 6.294, -6.291], [2.516, 3.775, -6.293], [-0.002, 6.297, -6.179], [-0.003, 3.778, -6.18], [-0.003, 1.262, -6.18], [3.759, 1.258, -5.344], [1.27, 6.295, -5.344], [1.27, 1.257, -5.342], [3.76, 3.776, -5.343], [1.271, 3.777, -5.343], [3.762, 6.295, -5.343], [3.764, 2.517, -4.454], [1.272, 2.517, -4.454], [3.763, 5.036, -4.454], [3.763, 0.0, -4.453], [1.272, 5.037, -4.454], [1.272, 7.552, -4.453], [2.518, 0.0, -3.561], [2.518, 2.518, -3.561], [2.518, 5.036, -3.561], [0.0, 0.0, -3.561], [0.0, 2.518, -3.561], [0.0, 5.036, -3.561], [2.518, 1.259, -2.67], [2.518, 3.777, -2.67], [2.518, 6.294, -2.67], [0.0, 1.259, -2.67], [0.0, 3.777, -2.67], [5.036, 6.294, -2.67], [3.777, 6.294, -1.78], [3.777, 1.259, -1.78], [3.777, 3.777, -1.78], [1.259, 6.294, -1.78], [1.259, 1.259, -1.78], [1.259, 3.777, -1.78], [3.777, 7.553, -0.89], [3.777, 2.518, -0.89], [3.777, 5.036, -0.89], [1.259, 7.553, -0.89], [1.259, 2.518, -0.89], [1.259, 5.036, -0.89], [0.0, 5.036, 0.0], [0.0, 0.0, 0.0], [0.0, 2.518, 0.0], [2.518, 5.036, 0.0], [2.518, 0.0, 0.0], [2.518, 2.518, 0.0], [0.0, 6.294, 0.89], [0.0, 1.259, 0.89], [0.0, 3.777, 0.89], [2.518, 6.294, 0.89], [2.518, 1.259, 0.89], [2.518, 3.777, 0.89], [1.259, 3.777, 1.78], [1.259, 6.294, 1.78], [1.259, 1.259, 1.78], [3.777, 3.777, 1.78], [3.777, 6.294, 1.78], [3.777, 1.259, 1.78], [1.259, 5.036, 2.67], [1.259, 7.553, 2.67], [1.259, 2.518, 2.67], [3.777, 5.036, 2.67], [3.777, 7.553, 2.67], [3.777, 2.518, 2.67], [2.518, 2.518, 3.561], [2.518, 5.036, 3.561], [2.518, 0.0, 3.561], [5.036, 2.518, 3.561], [5.036, 5.036, 3.561], [5.036, 0.0, 3.561], [2.518, 3.775, 4.446], [2.518, 1.259, 4.448], [2.517, 6.296, 4.452], [5.038, 6.294, 4.46], [5.035, 1.26, 4.458], [-0.0, 3.776, 4.462], [1.273, 1.26, 5.344], [3.764, 6.294, 5.348], [3.762, 1.257, 5.344], [1.272, 6.291, 5.35], [1.276, 3.778, 5.346], [3.76, 3.778, 5.347], [3.76, 5.034, 6.237], [3.759, 0.001, 6.238], [1.274, 5.034, 6.24], [1.272, 2.518, 6.233], [3.757, 2.517, 6.233], [1.272, 0.001, 6.235], [5.034, -0.003, 7.075], [-0.002, 5.033, 7.07], [5.032, 2.518, 7.069], [2.518, 5.032, 7.186], [2.514, 7.556, 7.187], [2.514, 2.517, 7.185], [5.038, 3.776, 7.924], [0.004, 6.289, 7.924], [5.036, 1.259, 7.926], [2.514, 3.775, 8.11], [2.519, 6.294, 8.106], [2.517, 1.26, 8.113], [3.864, 3.773, 8.915], [3.867, 6.291, 8.914], [3.866, 1.258, 8.922], [1.169, 3.773, 8.922], [1.174, 6.294, 8.916], [1.17, 1.256, 8.921], [4.223, 2.52, 9.729], [4.228, 5.032, 9.718], [0.812, 5.037, 9.724], [0.807, 2.514, 9.728], [4.223, 7.548, 9.729], [0.809, 7.549, 9.729], [3.792, 5.037, 10.72], [3.793, 2.526, 10.734], [1.239, 5.033, 10.73], [1.235, 2.513, 10.734], [3.802, 7.555, 10.738], [1.228, 7.549, 10.738], [0.022, 6.827, 13.953], [2.542, 3.202, 13.953], [0.024, 3.967, 14.906], [2.54, 6.062, 14.909], [1.279, 1.237, 15.772], [3.797, 1.237, 15.774], [0.018, 5.874, 16.741], [2.536, 4.153, 16.741], [0.018, 3.111, 17.733], [2.536, 6.917, 17.733], [2.536, 2.158, 18.69], [0.019, 0.316, 18.69], [1.278, 5.013, 19.616], [3.796, 5.014, 19.618], [2.538, 0.316, 20.545], [0.02, 2.158, 20.544], [0.019, 6.916, 21.501], [2.537, 3.11, 21.501]]}}], "notes_on_the_results": {"notes": ["at hole barriers under 0.59 eV the Fermi level is inside r²SCAN's own valence band, whose holes may hold the barrier up", "the search could add or remove atoms at the chemical potentials given, as if from a reservoir, and the interface energy includes what that gained; had the two crystals been their only source, with pure elements left over, the same cells would give 1.59 J/m², or less if those elements reacted in turn"]}, "run_times": ["structure search with the learned potential PET-MAD, 2 runs (111 to 170 atoms): 651 to 925 s each on 16 vCPUs (AMD EPYC).", "r²SCAN relaxation in our DFT code (170 atoms): 213 s on 16 vCPUs (Intel Xeon).", "r²SCAN single point in our DFT code (170 atoms): 335 s on 16 vCPUs (Intel Xeon)."]}